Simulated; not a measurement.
{"formula": "CrSnSe2", "space_group": "R-3m", "property": "Mössbauer parameters", "of": {"nucleus": "119Sn"}, "method": {"name": "r²SCAN", "program": "dft", "known_error": "In our tests its isomer shifts missed 27 measured ones by 0.12 mm/s on average, and its splittings were typically a quarter off, and too large for tin(II)."}, "notes": ["The parameters are for atoms at rest. Velocities are for the γ ray of 23.87 keV. The splitting has the sign of eQVzz, for the excited level's tabulated quadrupole moment Q of −132 mb (Stone, IAEA, INDC(NDS)-0833, 2021).", "The hyperfine field rests on the calculated magnetic order, leaves out its orbital and dipolar parts, and isn't given as a value. At Sb in Pd₂MnSb it was 15% too large (Phys. Rev. C 13, OSTI 7362589).", "The isomer shift is against CaSnO₃ or SnO₂, from the density at the nucleus by a straight line that is fitted to the measured shifts of 27 sites. How well it ranks similar crystals hasn't been tested.", "Spin–orbit coupling is left out, which can move the gradients at and beside Sn. In our tests it moved some heavy elements' by next to nothing, and Bi's in Bi₂Se₃ by over half.", "The gradients are those of the magnetic state, whose order, uneven filling of the orbitals or slight distortion can give a site a gradient or an asymmetry that the structure's symmetry forbids.", "A range runs over a site's atoms, which the magnetic state makes differ.", "The remaining notes are on the crystal's structure and ground state.", "Without a U, r²SCAN can turn an insulating sulfide or selenide with moments into a metal, as r²SCAN did GaV₄S₈ in our tests, though most such metals had no gap in HSE06 either.", "r²SCAN can give a metal moments that are too large, or that the real one lacks, and can choose the wrong order."], "caution": "The crystal's structure or ground state is in some doubt; see the notes after the results.", "structure": {"cell": {"a": 3.562, "c": 26}, "sites": [["Cr", "3a", 0, 0, 0], ["Sn", "3b", 0, 0, 0.5], ["Se", "6c", 0, 0, 0.388]], "relaxed_in": "r²SCAN", "starting_structure": "a calculated one from the Alexandria database"}, "values": {"sites": {"Sn": {"isomer_shift_mm_per_s": {"from": 3.11, "to": 3.13}, "quadrupole_splitting_mm_per_s": {"from": -0.65, "to": -0.55}, "Vzz_1e21_V_per_m2": {"from": 6.56, "to": 7.78}, "asymmetry": {"from": 0.18, "to": 0.28}, "Vzz_axis": "along c (towards a neighbouring Se)", "contact_hyperfine_field_T": null}}}, "ground_state": {"method": "r²SCAN", "program": "dft", "energy_above_hull_meV_per_atom": 81, "magnetic_order": "antiferromagnetic", "kind_of_order_is_decided_in_this_method": false}, "notes_on_the_results": {"notes": ["At Sn, a coarser mesh of k-points changes the quadrupole splitting by 0.07 mm/s.", "At Sn the calculation gives a contact hyperfine field of size 0.0 to 1.2 T.", "By Löwdin's projections, Sn's valence shell holds 1.77 s and 2.03 p electrons, of which the p orbital along the axis of Vzz holds 0.58 electrons, and the two across it 0.72 each on average. These counts move charge from anions to cations, so they compare only between sites with like neighbours, and to about 0.03 electron. In our tests an imbalance of under 0.2 electron followed the gradient poorly. In a few test crystals an s electron was worth about +3.6 mm/s of shift, and a p electron −0.4.", "The remaining notes are on the crystal's structure and ground state.", "The magnetic order is undecided, since the lowest states are too close to rank with confidence.", "In its magnetic order, a distortion strains the crystal by up to 1.3% and shifts atoms by up to 0.04 Å, which is averaged out in the structure that is given."]}, "run_times": {"this_property": ["r²SCAN single point with electric field gradients, 2 runs (16 atoms, spin-polarised): 92 s (300 k-points) and 2.2 min (540 k-points) on 16 vCPUs (AMD EPYC).", "r²SCAN single point (16 atoms, 800 k-points, spin-polarised): 4.2 min on 16 vCPUs (AMD EPYC).", "Together these used 2.1 vCPU-hours."]}}